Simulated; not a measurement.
{"formula": "C44H32", "space_group": "P-1", "property": "band gap", "method": {"name": "HSE06, without phonons or spin–orbit coupling, but for the values that name the coupling", "program": "dft", "known_error": ""}, "notes": ["Coordinates of k are in the reciprocal axes of the conventional cell."], "structure": {"cell": {"a": 8.794, "b": 10.13, "c": 10.087, "alpha": 113.97, "beta": 111.09, "gamma": 100.8}, "sites": [["C", "2i", 0.0186, 0.2888, 0.2267], ["C", "2i", 0.0523, 0.8336, 0.7835], ["C", "2i", 0.0908, 0.429, 0.2464], ["C", "2i", 0.1118, 0.1063, 0.894], ["C", "2i", 0.1254, 0.9734, 0.79], ["C", "2i", 0.149, 0.2434, 0.887], ["C", "2i", 0.1612, 0.5624, 0.2789], ["C", "2i", 0.1908, 0.9768, 0.6779], ["C", "2i", 0.1951, 0.2461, 0.7721], ["C", "2i", 0.2164, 0.1155, 0.6661], ["C", "2i", 0.2241, 0.8522, 0.5787], ["C", "2i", 0.2335, 0.7148, 0.3104], ["C", "2i", 0.2449, 0.8517, 0.4457], ["C", "2i", 0.258, 0.7313, 0.6234], ["C", "2i", 0.2641, 0.1215, 0.5507], ["C", "2i", 0.2722, 0.7287, 0.1935], ["C", "2i", 0.2735, 0.9919, 0.4371], ["C", "2i", 0.313, 0.9991, 0.3151], ["C", "2i", 0.3167, 0.8715, 0.1982], ["C", "2i", 0.3962, 0.8009, 0.805], ["C", "2i", 0.4106, 0.6733, 0.8464], ["C", "2i", 0.4723, 0.5604, 0.7454], ["H", "2i", 0.0618, 0.1004, 0.976], ["H", "2i", 0.1328, 0.3428, 0.9681], ["H", "2i", 0.1365, 0.6454, 0.5935], ["H", "2i", 0.2142, 0.3475, 0.7579], ["H", "2i", 0.2604, 0.6243, 0.0923], ["H", "2i", 0.2906, 0.2283, 0.5465], ["H", "2i", 0.3091, 0.665, 0.5477], ["H", "2i", 0.2813, 0.6088, 0.8258], ["H", "2i", 0.3378, 0.1089, 0.3163], ["H", "2i", 0.3469, 0.8772, 0.1051], ["H", "2i", 0.3661, 0.8853, 0.8899], ["H", "2i", 0.373, 0.4885, 0.6138], ["H", "2i", 0.406, 0.3752, 0.2453], ["H", "2i", 0.4744, 0.1336, 0.1732], ["H", "2i", 0.4992, 0.5189, 0.2103], ["H", "2i", 0.4966, 0.2714, 0.0214]], "relaxed_in": "r²SCAN+rVV10", "starting_structure": "a measured one from the Crystallography Open Database"}, "values": {"band_gap_eV": 1.48, "gap_type": "indirect, but nearly direct", "valence_top_at": "zone-boundary point k = (0.5, 0, 0)", "conduction_bottom_at": "zone-boundary point k = (0.5, 0, −0.5)", "least_direct_gap_eV": 1.5, "least_direct_gap_at": "zone-boundary point k = (0.5, 0, 0)", "band_gap_with_spin_orbit_eV": 1.48}, "ground_state": {"method": "r²SCAN+rVV10", "program": "dft", "energy_above_hull_meV_per_atom": 236, "band_gap_eV": 1.04, "magnetic_order": "none"}, "notes_on_the_results": {"notes": ["Spin–orbit coupling doesn't change the gap in r²SCAN on this structure, and so is taken not to change HSE06's.", "The remaining notes are on the crystal's structure and ground state.", "Its volume ends 6% smaller than in the measured structure from which it began. The calculation leaves out thermal and zero-point expansion."]}, "run_times": {"this_property": ["HSE06 single point with band energies (76 atoms, 18 k-points, bands at 6 k-points): 39 s on 32 vCPUs (Intel Xeon).", "r²SCAN single point, 2 runs (76 atoms): 10 s (18 k-points) and 20 s (64 k-points) on 16 vCPUs (AMD EPYC).", "r²SCAN single point with band energies, 3 runs (76 atoms, 18 k-points): from 12 s (bands at 30 k-points) to 27 s (bands at 60 k-points) on 16 vCPUs, summing to 61 s.", "r²SCAN+SOC single point with band energies (76 atoms, 18 k-points, with a search for the band edges over many further k-points): 26 s on 16 vCPUs (AMD EPYC).", "Together these used 52 vCPU-minutes.", "Of these, the runs added for a study of the band edges with spin–orbit coupling (methods run: r²SCAN, r²SCAN+SOC) used 31 vCPU-minutes.", "A calculation may also rest on runs that weren't added for it."]}}